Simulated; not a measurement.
{"formula": "Na3WO4Cl", "space_group": "P4/nmm", "property": "an insulator's gap by self-consistent GW, the same whatever the starting functional", "method": {"name": "QSGW, starting from the crystal as relaxed in r²SCAN", "program": "VASP 6.6.1; our DFT code", "as_run": ["QSGW, by VASP on top of our DFT code's G₀W₀, on the structure that r²SCAN relaxed in our DFT code, without spin–orbit coupling or phonons. Starting from HSE06, the levels and orbitals are iterated in both G and the screening."], "by_quantity": ["band gap, least direct gap: QSGW"], "in_general": "Quasiparticle self-consistent GW iterates the levels and orbitals until they reproduce themselves, so it doesn't depend on the starting functional. Its screening lacks the attraction between electrons and holes and is too weak, so its gaps were 0.55 eV wider than measured ones on average over 154 crystals (Großmann and colleagues, 2025). Spin–orbit coupling and phonons, which both narrow gaps, are left out. Our DFT code calculates the first step and VASP the further cycles. Our own scripts extrapolate the first step in plane waves and k-points, add the cycles' change, corrected for their coarse mesh, and interpolate onto denser bands."}, "notes": ["QSGW, by VASP on top of our DFT code's G₀W₀, on the structure that r²SCAN relaxed in our DFT code, without spin–orbit coupling or phonons. Starting from HSE06, the levels and orbitals are iterated in both G and the screening."], "structure": {"origin_choice": 2, "cell": {"a": 7.466, "c": 5.31}, "sites": [["Na", "2c", 0.25, 0.25, 0.3536], ["Na", "4d", 0, 0, 0], ["W", "2b", 0.75, 0.25, 0.5], ["O", "8i", 0.25, 0.5593, 0.298], ["Cl", "2c", 0.25, 0.25, 0.8386]], "relaxed_in": "r²SCAN", "starting_structure": "a measured one from the Crystallography Open Database"}, "values": {"band_gap_by_QSGW_in_eV": 9.22, "least_direct_gap_by_QSGW_in_eV": 9.23}, "notes_on_the_results": {"notes": ["Band gap by QSGW: 9.22 eV, indirect, from A to Γ. The least direct gap is 9.23 eV, at Γ. Other k-points, in another valley or along a flat band, lie so near an edge in energy that whether the gap is direct is too close to tell. Taken at face value, the valence band is about as high at Z as at A.", "Between the two edge states HSE06 gives a gap of 6.29 eV, one step of GW from it gives 8.03 and QSGW gives 9.22.", "Spin–orbit coupling changes r²SCAN's gap by under 0.02 eV, which isn't included."], "on_the_method": {"caveats": ["The numerical error is about ±0.15 eV, its largest part from the first step's extrapolations."], "uncertainty_of_the_calculation": {"band gap": "0.15 eV"}}}, "run_times": {"this_calculation": ["Our DFT code, G₀W₀@HSE06 quasiparticle energies with their ground state (18 atoms, 8 k-points, 744 bands, 100 eV screening cutoff): 1.8 min on 4 vCPUs (Intel Xeon).", "Our DFT code, G₀W₀@HSE06 quasiparticle energies with their ground state (18 atoms, 16 k-points, 744 bands, 100 eV screening cutoff): 39 s on 16 vCPUs (AMD EPYC).", "Our DFT code, G₀W₀@r²SCAN quasiparticle energies with their ground state, 3 runs (18 atoms, 2 k-points): from 16 s (744 bands, 100 eV screening cutoff) to 60 s (1,510 bands, 165 eV screening cutoff) on 4 vCPUs (Intel Xeon), summing to 1.8 min.", "Our DFT code, G₀W₀@r²SCAN quasiparticle energies with their ground state (18 atoms, 2 k-points, 2,903 bands, 260 eV screening cutoff): 85 s on 16 vCPUs (Intel Xeon).", "Our DFT code, r²SCAN single point with band energies (18 atoms, 45 k-points, bands at 2 k-points): 10 s on 4 vCPUs (Intel Xeon).", "Our DFT code, r²SCAN+SOC single point with band energies (18 atoms, 45 k-points, with a search for the band edges over many further k-points): 10 s on 16 vCPUs (Intel Xeon)."]}}